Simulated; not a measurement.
{"formula": "Pb", "space_group": "Fm-3m", "property": "sound speeds, the Debye temperature, and rough estimates of the thermal conductivity", "method": {"name": "Christoffel's equation for sound, starting from the crystal as relaxed in optB88-vdW", "program": "VASP 6.6.1", "run_in": "optB88-vdW", "by_quantity": ["Debye temperature, longitudinal speed of sound, transverse speed of sound: optB88-vdW, from the elastic constants"], "in_general": "The elastic constants, from strained cells in the ground state's own method, give the speeds and the Debye temperature. Cahill's model gives the conductivity of a glass, and Slack's formula a rough one for the crystal, with no scattering calculated and the anharmonicity guessed from Poisson's ratio. In our test on 51 measured crystals, with r²SCAN's elastic constants, Slack's was typically off by a factor of 2.6, either way. The ground state's own program gives the stresses. Our own scripts fit the elastic constants to them, and apply the published formulas."}, "structure": {"cell": {"a": 5.024}, "sites": [["Pb", "4a", 0, 0, 0]], "relaxed_in": "optB88-vdW", "starting_structure": "a measured one from the Crystallography Open Database"}, "values": {"longitudinal_sound_speed_of_a_polycrystal_in_km/s": 2.3, "shear_sound_speed_of_a_polycrystal_in_km/s": 1.02, "Debye_mean_of_the_sound_speeds_in_km/s": 1.13, "highest_sound_speed_in_any_direction_in_km/s": 2.46, "lowest_sound_speed_in_any_direction_in_km/s": 0.73, "acoustic_impedance_of_a_polycrystal_in_MRayl": 24.9, "Debye_temperature_from_the_elastic_constants_in_K": 106, "least_lattice_thermal_conductivity_at_300_K_by_Cahill's_model_in_W/(m_K)": 0.24, "lattice_thermal_conductivity_at_300_K_by_Slack's_formula_in_W/(m_K)": null}, "notes_on_the_results": {"notes": ["Sound, from the elastic constants by VASP's optB88-vdW: in a polycrystal 2.30 km/s lengthwise and 1.02 in shear, from a bulk modulus of 42.2 GPa, a shear modulus of 11.3 GPa and a density of 10.85 g/cm³. Its acoustic impedance is 24.9 MRayl.", "The three waves' speeds in km/s are 2.14, 1.28 and 1.28 along a. Over all directions they range from 0.73 to 2.46.", "Debye temperature: 106 K, from a mean speed of 1.13 km/s, which is over the single crystal's directions and weights the slowest waves most.", "Cahill's model gives 0.24 W/(m K) at 300 K for the conductivity that its lattice would have as a glass, which is roughly the least that it could have.", "In optB88-vdW it is a metal, whose electrons carry and scatter heat, so Slack's estimate is left out."]}, "run_times": {"this_calculation": ["The learned potential PET-OMat, finite-difference Hessian to precondition DFT's relaxation, 2 runs (1 atom): 1 s each on 4 vCPUs (AMD EPYC).", "VASP, optB88-vdW relaxation in a fixed cell for the elastic constants, 2 runs (1 atom, 23×23×23 k-mesh, 1 step): 71 to 79 s each on 16 vCPUs.", "Together these used 40 vCPU-minutes."]}}